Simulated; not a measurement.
{"formula": "Sc2RhPt5", "space_group": "Pbam", "property": "Bader charges", "method": {"name": "r²SCAN, with Bader's analysis of the density", "program": "our DFT code", "known_error": "In our tests on over 100 crystals, our DFT code's and VASP's mean charges of an element differed by 0.01 e in the median, and by about 0.3 e at most, in perchlorates, where our DFT code's match a calculation with all the electrons."}, "notes": ["A Bader charge is not an oxidation state: in a salt it's usually smaller, and in an alloy it also counts how the atoms share the space.", "Our own script averages the atoms' charges, and gives any maximum of the density on a bond between two like atoms of a non-metal or metalloid to those atoms.", "Electrons between the atoms, as in an electride, count as an atom's unless the density has a maximum there.", "The values leave out spin–orbit coupling."], "structure": {"cell": {"a": 5.612, "b": 11.231, "c": 3.951}, "sites": [["Sc", "4g", 0.2446, 0.1235, 0], ["Rh", "2b", 0, 0, 0.5], ["Pt", "2d", 0, 0.5, 0.5], ["Pt", "4g", 0.2489, 0.3764, 0], ["Pt", "4h", 0.003, 0.7509, 0.5]], "relaxed_in": "r²SCAN", "starting_structure": "a calculated one from the Alexandria database"}, "values": {"mean_charges_e": {"Sc": 1.69, "Rh": -0.28, "Pt": -0.62}, "mean_basin_volumes_Å3": {"Sc": 9.1, "Rh": 15.9, "Pt": 18.1}}, "ground_state": {"method": "r²SCAN", "program": "our DFT code", "energy_above_hull_meV_per_atom": 1, "magnetic_order": "none"}, "run_times": {"this_property": ["Our DFT code, r²SCAN single point with Bader charges (16 atoms, 378 k-points): 29 s on 16 vCPUs (Intel Xeon)."]}}